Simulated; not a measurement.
{"formula": "Pb3Zn3(TeO6)(PO4)2", "space_group": "P321", "property": "Seebeck coefficient against doping and temperature", "of": {"carriers": "electrons"}, "method": {"name": "Boltzmann equation at a constant relaxation time, on r²SCAN's bands with spin–orbit coupling", "program": "The DFT code and BoltzTraP2 26.3.1", "known_error": "In our only tests with gaps over 1 eV in r²SCAN, on three oxides and TiCoSb, whose gaps reach 2.2 eV, it fell short of all 14 measured coefficients, typically by a third."}, "notes": ["BoltzTraP2 interpolated the bands from 62 k-points that symmetry leaves distinct, and misses further points near the edges by about 2 meV.", "Each mass is that of one parabolic band with as many electrons and the same conductivity or Seebeck coefficient.", "The values without an axis are for grains of all orientations side by side.", "While one sign of carrier conducts, the coefficient depends on how the relaxation time changes with energy, and not on its length. The second set of values has scattering in proportion to the density of states, which in doped crystals missed measurements by more, nearly always falling short, and sometimes had the wrong sign.", "The highest power factor is sought among the dopings of 10¹⁷ to 10²¹ per cm³ that give the coefficient the carriers' own sign, and leave the Fermi level within 0.5 eV of the gap.", "Doping only moves the Fermi level in the static crystal's bands, which is crude at 10²¹ per cm³. Phonon drag and polarons are left out, and whether the crystal can be so doped or so heated isn't calculated.", "The remaining notes are on the crystal's structure and ground state.", "The gap in r²SCAN is typically 20 to 30% too narrow, by our tests.", "With spin–orbit coupling a gap in r²SCAN is usually too narrow, so it needn't be nearer the real one than the gap without."], "caution": "Some of these results are doubtful; see the notes after them.", "values": {"net_doping_per_cm3": [1e+18, 1e+19, 1e+20, 1e+21], "seebeck_coefficient_microvolt_per_K": {"300 K": [-420, -228, -77, null], "600 K": [-511, -315, -137, -31], "900 K": [-564, -367, -181, -44]}, "seebeck_coefficient_with_scattering_by_density_of_states_microvolt_per_K": {"300 K": [-369, -182, -47, null], "600 K": [-458, -263, -93, 23], "900 K": [-509, -312, -129, 18]}, "seebeck_coefficient_by_axis_microvolt_per_K": {"a": {"300 K": [-420, -228, -77, null], "600 K": [-510, -314, -137, -28], "900 K": [-564, -366, -180, -40]}, "c": {"300 K": [-420, -228, -78, null], "600 K": [-512, -316, -139, -36], "900 K": [-566, -370, -183, -50]}}, "conductivity_over_relaxation_time_1e18_per_ohm_m_s": {"300 K": [0.048, 0.48, 4.5, null], "600 K": [0.046, 0.45, 4.3, 27], "900 K": [0.043, 0.42, 4.0, 24]}, "conductivity_over_relaxation_time_by_axis_1e18_per_ohm_m_s": {"a": {"300 K": [0.048, 0.48, 4.5, null], "600 K": [0.045, 0.45, 4.3, 26], "900 K": [0.042, 0.42, 4.0, 23]}, "c": {"300 K": [0.049, 0.48, 4.6, null], "600 K": [0.046, 0.46, 4.4, 29], "900 K": [0.043, 0.43, 4.1, 26]}}, "fermi_level_above_the_conduction_band_bottom_eV": {"300 K": [-0.06, 0.01, 0.13, null], "600 K": [-0.18, -0.06, 0.11, 0.48], "900 K": [-0.32, -0.14, 0.08, 0.45]}, "conductivity_mass_in_electron_masses": {"300 K": [0.59, 0.59, 0.63, null], "600 K": [0.62, 0.62, 0.65, 1.0], "900 K": [0.66, 0.67, 0.7, 1.2]}, "seebeck_mass_in_electron_masses": {"300 K": [0.56, 0.57, 0.57, null], "600 K": [0.57, 0.57, 0.58, 0.52], "900 K": [0.58, 0.58, 0.58, 0.49]}, "highest_power_factor_over_relaxation_time_1e10_W_per_m_K2_s": {"300 K": 3.0, "600 K": 8.1, "900 K": 14}, "doping_at_that_power_factor_per_cm3": {"300 K": 3e+19, "600 K": 1e+20, "900 K": 2e+20}, "seebeck_coefficient_at_that_power_factor_microvolt_per_K": {"300 K": -137, "600 K": -140, "900 K": -151}, "gap_of_these_bands_eV": 3.56}, "structure": {"cell": {"a": 8.402, "c": 5.195}, "sites": [["Pb", "3e", 0.4063, 0, 0], ["Zn", "3f", 0.7506, 0, 0.5], ["P", "2d", "1/3", "2/3", 0.4526], ["Te", "1a", 0, 0, 0], ["O", "2d", "1/3", "2/3", 0.7458], ["O", "6g", 0.0923, 0.2165, 0.7883], ["O", "6g", 0.2007, 0.7269, 0.3382]], "relaxed_in": "r²SCAN", "starting_structure": "a measured one from the Crystallography Open Database"}, "ground_state": {"method": "r²SCAN", "program": "dft", "energy_above_hull_meV_per_atom": 0, "magnetic_order": "none"}, "notes_on_the_results": {"notes": ["The bands have a gap of 3.56 eV, against a gap of 3.78 eV without spin–orbit coupling.", "Within 0.3 eV of their bottom, the conduction bands have minima at A (one valley). Valleys with a barrier of under 15 meV between them count as one.", "A null Seebeck coefficient at one doping is where the Fermi level would lie over 0.5 eV beyond the gap, which wasn't calculated."]}, "run_times": {"this_property": ["r²SCAN+SOC single point with band energies, 3 runs (23 atoms, 36 k-points): from 13 s (bands at 4 k-points) to 49 s (bands at 72 k-points) on 16 vCPUs (AMD EPYC), summing to 94 s.", "BoltzTraP2, band interpolation and Boltzmann transport (23 atoms, 32 bands, 62 irreducible k-points): 8 s on 4 vCPUs (Intel Xeon).", "BoltzTraP2, band interpolation and search for valleys (23 atoms, 32 bands, 62 irreducible k-points): 3 s on 4 vCPUs (Intel Xeon).", "Together these used 26 vCPU-minutes."]}}